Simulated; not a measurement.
{"formula": "KAgSn2I6", "space_group": "R3", "property": "electric field gradients and quadrupole couplings", "method": {"name": "r²SCAN+rVV10", "program": "dft", "known_error": "In our tests on 74 crystals, 83 quadrupole couplings of various elements lay typically 10% from the measured ones, and within 25% four times in five, though small ones can be far off."}, "notes": ["The gradients are for atoms at rest. Vzz is the tensor's principal value of largest size. A coupling is the size of eQVzz/h, for the isotope's tabulated quadrupole moment Q (Stone, IAEA, INDC(NDS)-0833, 2021). A site's number counts its element's sites in the structure's order.", "Spin–orbit coupling is left out, which can move the gradients at and beside Sn and I. In our tests it moved some heavy elements' by next to nothing, and Bi's in Bi₂Se₃ by over half.", "The remaining notes are on the crystal's structure and ground state.", "r²SCAN+rVV10 puts Cu's and Ag's filled d levels too high, so such a compound's gap is typically 1 to 2 eV too narrow, and can close.", "With spin–orbit coupling a gap in r²SCAN+rVV10 is usually too narrow, so it needn't be nearer the real one than the gap without."], "caution": "Some of these results are doubtful; see the notes after them.", "structure": {"cell": {"a": 7.904, "c": 22.158}, "sites": [["K", "3a", 0, 0, 0], ["Ag", "3a", 0, 0, 0.4917], ["Sn", "3a", 0, 0, 0.306], ["Sn", "3a", 0, 0, 0.8157], ["I", "9b", 0.0162, 0.3385, 0.2341], ["I", "9b", 0.0097, 0.6307, 0.0748]], "relaxed_in": "r²SCAN+rVV10", "starting_structure": "a calculated one from the Alexandria database"}, "values": {"sites": {"K": {"Vzz_1e21_V_per_m2": 0.22, "asymmetry": 0.0, "isotope": "39K", "quadrupole_coupling_size_MHz": 0.317, "highest_NQR_line_MHz": 0.158}, "Ag": {"Vzz_1e21_V_per_m2": -0.056, "asymmetry": 0.0}, "Sn1": {"Vzz_1e21_V_per_m2": 0.176, "asymmetry": 0.0}, "Sn2": {"Vzz_1e21_V_per_m2": -0.75, "asymmetry": 0.0}, "I1": {"Vzz_1e21_V_per_m2": 29.7, "asymmetry": 0.81, "Vzz_axis": "towards a neighbouring Sn", "isotope": "127I", "quadrupole_coupling_size_MHz": 494, "highest_NQR_line_MHz": 135}, "I2": {"Vzz_1e21_V_per_m2": 30.5, "asymmetry": 0.43, "Vzz_axis": "towards a neighbouring Sn", "isotope": "127I", "quadrupole_coupling_size_MHz": 508, "highest_NQR_line_MHz": 147}}}, "ground_state": {"method": "r²SCAN+rVV10", "program": "dft", "energy_above_hull_meV_per_atom": 47, "magnetic_order": "none"}, "notes_on_the_results": {"notes": ["By Löwdin's projections, I1's p orbital along the axis of Vzz holds 1.62 electrons, and the two across it 1.87 each on average; I2's p orbital along the axis of Vzz holds 1.61 electrons, and the two across it 1.88 each on average. These counts move charge from anions to cations, so they compare only between sites with like neighbours, and to about 0.03 electron. In our tests such counts followed large changes of a gradient, but not always those of about 10%.", "Where the asymmetry is near 1, Vzz's sign and axis say little."]}, "run_times": {"this_property": ["r²SCAN+rVV10 single point with electric field gradients (10 atoms, 100 k-points): 42 s on 4 vCPUs (Intel Xeon).", "r²SCAN+rVV10 single point (10 atoms, 100 k-points): 59 s on 4 vCPUs (Intel Xeon).", "Together these used 6.7 vCPU-minutes."]}}